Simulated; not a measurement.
{"formula": "Mg2Rh3Ge2", "space_group": "R3m", "property": "electric field gradients and quadrupole couplings", "method": {"name": "r²SCAN", "program": "dft", "known_error": "In our tests on 74 crystals, 83 quadrupole couplings of various elements lay typically 10% from the measured ones, and within 25% four times in five, though small ones can be far off."}, "notes": ["The gradients are for atoms at rest. Vzz is the tensor's principal value of largest size. A coupling is the size of eQVzz/h, for the isotope's tabulated quadrupole moment Q (Stone, IAEA, INDC(NDS)-0833, 2021). A site's number counts its element's sites in the structure's order."], "values": {"sites": {"Mg1": {"Vzz_1e21_V_per_m2": -2.0, "asymmetry": 0.0, "Vzz_axis": "along c (towards a neighbouring Rh)", "isotope": "25Mg", "quadrupole_coupling_size_MHz": 9.6, "highest_NQR_line_MHz": 2.88}, "Mg2": {"Vzz_1e21_V_per_m2": 1.74, "asymmetry": 0.0, "Vzz_axis": "along c (towards a neighbouring Rh)", "isotope": "25Mg", "quadrupole_coupling_size_MHz": 8.37, "highest_NQR_line_MHz": 2.51}, "Rh1": {"Vzz_1e21_V_per_m2": 1.78, "asymmetry": 0.0}, "Rh2": {"Vzz_1e21_V_per_m2": -1.66, "asymmetry": 0.0}, "Rh3": {"Vzz_1e21_V_per_m2": -0.83, "asymmetry": 0.0}, "Ge1": {"Vzz_1e21_V_per_m2": 4.56, "asymmetry": 0.0, "isotope": "73Ge", "quadrupole_coupling_size_MHz": 21.6, "highest_NQR_line_MHz": 3.6}, "Ge2": {"Vzz_1e21_V_per_m2": -3.9, "asymmetry": 0.0, "isotope": "73Ge", "quadrupole_coupling_size_MHz": 18.5, "highest_NQR_line_MHz": 3.08}}}, "structure": {"cell": {"a": 4.264, "c": 20.566}, "sites": [["Mg", "3a", 0, 0, 0], ["Mg", "3a", 0, 0, 0.481], ["Rh", "3a", 0, 0, 0.1234], ["Rh", "3a", 0, 0, 0.6125], ["Rh", "3a", 0, 0, 0.87], ["Ge", "3a", 0, 0, 0.2467], ["Ge", "3a", 0, 0, 0.7418]], "relaxed_in": "r²SCAN", "starting_structure": "a calculated one from the Open Quantum Materials Database"}, "ground_state": {"method": "r²SCAN", "program": "dft", "energy_above_hull_meV_per_atom": 59, "magnetic_order": "none"}, "notes_on_the_results": {"notes": ["At Rh1, Rh2, Rh3, Ge1 and Ge2, a coarser mesh of k-points may change the gradient by up to a quarter, or by 0.04 × 10²¹ V/m² where it is small."]}, "run_times": {"this_property": ["r²SCAN single point with electric field gradients (7 atoms, 4,000 k-points): 20 s on 16 vCPUs (AMD EPYC).", "r²SCAN single point with electric field gradients (7 atoms, 2,048 k-points): 34 s on 4 vCPUs (AMD EPYC).", "Together these used 7.6 vCPU-minutes."]}}